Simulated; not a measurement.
{"formula": "Ti5Ga4", "space_group": "P6_3/mcm", "property": "shifts of the vibrations at Γ with pressure", "method": {"name": "harmonic modes at Γ, from force constants by displacements in r²SCAN, in cells with 2% less and more volume, with the shape and atoms relaxed, in the same magnetic order", "program": "The DFT code, with our own scripts for the modes and their slopes", "known_error": "In our only test on a metal, Sb, the slope was nearly twice the measured one, while in 14 insulators without moments, half of 62 measured slopes, all under 10 cm⁻¹ per GPa, were met within 0.4."}, "notes": ["A Grüneisen parameter is −d ln ν/d ln V, and a slope is that times the frequency over the bulk modulus, both at zero pressure and 0 K.", "Under 50 cm⁻¹ neither a Grüneisen parameter nor a slope counts as a value, since a small error in the forces can change them much.", "In our tests, two codes' Grüneisen parameters differed by up to 0.15 for lines above 170 cm⁻¹, and mostly by up to 0.4 for those from 90 to 150, and none under 90 was compared. For a line near 90 cm⁻¹ that pressure softens fast, they were −5.9 and −4.4.", "In our tests on 20 non-magnetic metals in r²SCAN, 1.5 times the k-points along each axis changed the highest line's Grüneisen parameter by 3% or less in 18, and by 10 and 14% in the other two.", "The k-points can move a metal's low modes far: in our tests a denser mesh raised one by half in one metal, and made a large imaginary one real in another.", "The remaining notes are on the crystal's structure and ground state.", "r²SCAN can give a metal moments that are too large, or that the real one lacks, and can choose the wrong order."], "caution": "Some of these results are doubtful; see the notes after them.", "structure": {"cell": {"a": 7.831, "c": 5.423}, "sites": [["Ti", "4d", "1/3", "2/3", 0], ["Ti", "6g", 0.2807, 0, 0.25], ["Ga", "2b", 0, 0, 0], ["Ga", "6g", 0.6196, 0, 0.25]], "relaxed_in": "r²SCAN", "starting_structure": "a measured one from the Crystallography Open Database"}, "values": {"highest_mode_slope_cm-1_per_GPa": 3.5, "highest_mode_gruneisen_parameter": 1.28, "least_gruneisen_parameter_of_modes_from_50_cm-1": -0.4, "modes": [{"frequency_cm-1": 46, "symmetry": "E1g", "allowed_in": "Raman", "gruneisen_parameter": null, "slope_cm-1_per_GPa": null, "kinetic_energy_and_motion": "Ga 65%, Ti 35%"}, {"frequency_cm-1": 72, "symmetry": "E2u", "allowed_in": "neither Raman nor infrared", "gruneisen_parameter": 1.6, "slope_cm-1_per_GPa": 1.0, "kinetic_energy_and_motion": "Ga 54%, Ti 46%"}, {"frequency_cm-1": 100, "symmetry": "E2g", "allowed_in": "Raman", "gruneisen_parameter": 1.4, "slope_cm-1_per_GPa": 1.2, "kinetic_energy_and_motion": "Ga 53%, Ti 47%"}, {"frequency_cm-1": 106, "symmetry": "B2g", "allowed_in": "neither Raman nor infrared", "gruneisen_parameter": 0.3, "slope_cm-1_per_GPa": 0.3, "kinetic_energy_and_motion": "Ga 73%, Ti 27%"}, {"frequency_cm-1": 117, "symmetry": "E1u", "allowed_in": "infrared", "gruneisen_parameter": 1.6, "slope_cm-1_per_GPa": 1.5, "kinetic_energy_and_motion": "Ga 66%, Ti 34%"}, {"frequency_cm-1": 126, "symmetry": "B1u", "allowed_in": "neither Raman nor infrared", "gruneisen_parameter": 1.4, "slope_cm-1_per_GPa": 1.6, "kinetic_energy_and_motion": "Ga 65%, Ti 35%"}, {"frequency_cm-1": 138, "symmetry": "B2u", "allowed_in": "neither Raman nor infrared", "gruneisen_parameter": 0.8, "slope_cm-1_per_GPa": 1.0, "kinetic_energy_and_motion": "Ga 68%, Ti 32%"}, {"frequency_cm-1": 142, "symmetry": "A2g", "allowed_in": "neither Raman nor infrared", "gruneisen_parameter": 0.9, "slope_cm-1_per_GPa": 1.1, "kinetic_energy_and_motion": "Ga 73%, Ti 27%"}, {"frequency_cm-1": 142, "symmetry": "A1g", "allowed_in": "Raman", "gruneisen_parameter": -0.4, "slope_cm-1_per_GPa": -0.5, "kinetic_energy_and_motion": "Ga 67%, Ti 33%"}, {"frequency_cm-1": 152, "symmetry": "A2u", "allowed_in": "infrared", "gruneisen_parameter": 1.5, "slope_cm-1_per_GPa": 1.9, "kinetic_energy_and_motion": "Ga 81%, Ti 19%"}, {"frequency_cm-1": 153, "symmetry": "E2g", "allowed_in": "Raman", "gruneisen_parameter": 1.6, "slope_cm-1_per_GPa": 2.0, "kinetic_energy_and_motion": "Ga 60%, Ti 40%"}, {"frequency_cm-1": 154, "symmetry": "E2u", "allowed_in": "neither Raman nor infrared", "gruneisen_parameter": 1.9, "slope_cm-1_per_GPa": 2.5, "kinetic_energy_and_motion": "Ga 96%"}, {"frequency_cm-1": 162, "symmetry": "E1u", "allowed_in": "infrared", "gruneisen_parameter": 1.6, "slope_cm-1_per_GPa": 2.2, "kinetic_energy_and_motion": "Ga 64%, Ti 36%"}, {"frequency_cm-1": 186, "symmetry": "B1g", "allowed_in": "neither Raman nor infrared", "gruneisen_parameter": 1.68, "slope_cm-1_per_GPa": 2.7, "kinetic_energy_and_motion": "Ti 100%"}, {"frequency_cm-1": 193, "symmetry": "A2u", "allowed_in": "infrared", "gruneisen_parameter": 1.46, "slope_cm-1_per_GPa": 2.4, "kinetic_energy_and_motion": "Ti 64%, Ga 36%"}, {"frequency_cm-1": 196, "symmetry": "E1g", "allowed_in": "Raman", "gruneisen_parameter": 0.99, "slope_cm-1_per_GPa": 1.6, "kinetic_energy_and_motion": "Ti 97%"}, {"frequency_cm-1": 197, "symmetry": "B1u", "allowed_in": "neither Raman nor infrared", "gruneisen_parameter": 1.65, "slope_cm-1_per_GPa": 2.8, "kinetic_energy_and_motion": "Ga 89%"}, {"frequency_cm-1": 209, "symmetry": "E2u", "allowed_in": "neither Raman nor infrared", "gruneisen_parameter": 1.34, "slope_cm-1_per_GPa": 2.4, "kinetic_energy_and_motion": "Ti 97%"}, {"frequency_cm-1": 213, "symmetry": "B2g", "allowed_in": "neither Raman nor infrared", "gruneisen_parameter": 3.46, "slope_cm-1_per_GPa": 6.3, "kinetic_energy_and_motion": "Ti 73%, Ga 27%"}, {"frequency_cm-1": 219, "symmetry": "E2g", "allowed_in": "Raman", "gruneisen_parameter": 1.62, "slope_cm-1_per_GPa": 3.0, "kinetic_energy_and_motion": "Ti 58%, Ga 42%"}, {"frequency_cm-1": 222, "symmetry": "E1u", "allowed_in": "infrared", "gruneisen_parameter": 1.97, "slope_cm-1_per_GPa": 3.7, "kinetic_energy_and_motion": "Ti 64%, Ga 36%"}, {"frequency_cm-1": 223, "symmetry": "E2g", "allowed_in": "Raman", "gruneisen_parameter": 1.46, "slope_cm-1_per_GPa": 2.8, "kinetic_energy_and_motion": "Ti 80%, Ga 20%"}, {"frequency_cm-1": 226, "symmetry": "B1u", "allowed_in": "neither Raman nor infrared", "gruneisen_parameter": 3.39, "slope_cm-1_per_GPa": 6.5, "kinetic_energy_and_motion": "Ti 95%"}, {"frequency_cm-1": 229, "symmetry": "E1g", "allowed_in": "Raman", "gruneisen_parameter": 2.21, "slope_cm-1_per_GPa": 4.3, "kinetic_energy_and_motion": "Ti 68%, Ga 32%"}, {"frequency_cm-1": 232, "symmetry": "A2g", "allowed_in": "neither Raman nor infrared", "gruneisen_parameter": 1.35, "slope_cm-1_per_GPa": 2.7, "kinetic_energy_and_motion": "Ti 98%"}, {"frequency_cm-1": 241, "symmetry": "B2u", "allowed_in": "neither Raman nor infrared", "gruneisen_parameter": 2.26, "slope_cm-1_per_GPa": 4.6, "kinetic_energy_and_motion": "Ti 68%, Ga 32%"}, {"frequency_cm-1": 244, "symmetry": "A2u", "allowed_in": "infrared", "gruneisen_parameter": 1.53, "slope_cm-1_per_GPa": 3.2, "kinetic_energy_and_motion": "Ti 70%, Ga 30%"}, {"frequency_cm-1": 245, "symmetry": "E1u", "allowed_in": "infrared", "gruneisen_parameter": 1.63, "slope_cm-1_per_GPa": 3.4, "kinetic_energy_and_motion": "Ti 52%, Ga 48%"}, {"frequency_cm-1": 251, "symmetry": "E2u", "allowed_in": "neither Raman nor infrared", "gruneisen_parameter": 1.48, "slope_cm-1_per_GPa": 3.1, "kinetic_energy_and_motion": "Ti 53%, Ga 47%"}, {"frequency_cm-1": 258, "symmetry": "A1g", "allowed_in": "Raman", "gruneisen_parameter": 0.94, "slope_cm-1_per_GPa": 2.1, "kinetic_energy_and_motion": "Ti 67%, Ga 33%"}, {"frequency_cm-1": 265, "symmetry": "A2g", "allowed_in": "neither Raman nor infrared", "gruneisen_parameter": 2.05, "slope_cm-1_per_GPa": 4.6, "kinetic_energy_and_motion": "Ti 75%, Ga 25%"}, {"frequency_cm-1": 272, "symmetry": "E2g", "allowed_in": "Raman", "gruneisen_parameter": 1.27, "slope_cm-1_per_GPa": 2.9, "kinetic_energy_and_motion": "Ti 76%, Ga 24%"}, {"frequency_cm-1": 299, "symmetry": "E1u", "allowed_in": "infrared", "gruneisen_parameter": 1.14, "slope_cm-1_per_GPa": 2.9, "kinetic_energy_and_motion": "Ti 68%, Ga 32%"}, {"frequency_cm-1": 320, "symmetry": "B1u", "allowed_in": "neither Raman nor infrared", "gruneisen_parameter": 1.28, "slope_cm-1_per_GPa": 3.5, "kinetic_energy_and_motion": "Ti 59%, Ga 41%"}], "bulk_modulus_GPa": 118, "percent_change_of_axes_for_1_percent_of_volume": {"a": 0.31, "c": 0.39}}, "ground_state": {"method": "r²SCAN", "program": "dft", "energy_above_hull_meV_per_atom": 18, "magnetic_order": "ferromagnetic", "kind_of_order_is_decided_in_this_method": false}, "notes_on_the_results": {"notes": ["If it's really a metal, free electrons largely hide the infrared lines.", "Its harmonic spectrum, by frozen waves, has a mode of 45i cm⁻¹ at M, so the crystal may distort at 0 K, and all of this is for the undistorted structure. r²SCAN can invent an imaginary mode in a magnetic metal: in our test it gave a stable ferromagnet (hcp Co) a large one, in two programs.", "The remaining notes are on the crystal's structure and ground state.", "The magnetic order is undecided, since the lowest states are too close to rank with confidence."]}, "run_times": {"this_property": ["r²SCAN relaxation in a fixed cell, 5 runs (18 atoms, 441 k-points, spin-polarised): from 30 s (1 step) to 60 s (4 steps) on 16 vCPUs (AMD EPYC), summing to 3.6 min.", "r²SCAN finite-difference Γ-point phonons with their ground state, 3 runs (18 atoms, 441 k-points, spin-polarised): 10 to 18 min each on 16 vCPUs (AMD EPYC), summing to 44 min.", "Together these used 13 vCPU-hours."]}}